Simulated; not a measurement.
{"formula": "SrBiO3", "space_group": "P2_1/c", "property": "barrier to an ion's migration", "of": {"ion": "Sr", "charge": 2, "mechanism": "interstitial", "path": "the easiest"}, "method": {"name": "a search for hops in the learned potential PET-MAD, which gave no path to be calculated in r²SCAN", "program": "UPET 0.3.1 and ASE 3.30", "known_error": "For insulators' own interstitials we have compared only four barriers with measurements, and plain r²SCAN was 0.2 to 0.4 eV too low for F in three fluorites, and 0.06 for Ag in AgBr."}, "notes": ["Within one search, any second potential only recalculates the energies, with no atom moved, and its figures aren't given here.", "The values leave out spin–orbit coupling.", "The remaining notes are on the crystal's structure and ground state.", "With spin–orbit coupling a gap in r²SCAN is usually too narrow, so it needn't be nearer the real one than the gap without."], "caution": "The crystal's structure or ground state is in some doubt; see the notes after the results.", "values": {"barrier_eV": null}, "structure": {"cell": {"a": 5.947, "b": 6.128, "c": 10.363, "beta": 124.94}, "sites": [["Sr", "4e", 0.2366, 0.0502, 0.7507], ["Bi", "2a", 0, 0, 0], ["Bi", "2d", 0.5, 0, 0.5], ["O", "4e", 0.1298, 0.2154, 0.4413], ["O", "4e", 0.2345, 0.6932, 0.4476], ["O", "4e", 0.3419, 0.0417, 0.2376]], "relaxed_in": "r²SCAN", "starting_structure": "a measured one from the Crystallography Open Database"}, "ground_state": {"method": "r²SCAN", "program": "dft", "energy_above_hull_meV_per_atom": 0, "magnetic_order": "none"}, "notes_on_the_results": {"notes": ["No barrier is given, since in the learned potential PET-MAD the atoms round the interstitial rearrange too far for it to be followed from site to site. That rests on structures that the potential relaxed and DFT didn't.", "The remaining notes are on the crystal's structure and ground state.", "Learned potentials relaxed some other structures of this formula and put them higher, and DFT didn't calculate them, so one may still be lower.", "At its size, the gap in r²SCAN is typically 20 to 40% too narrow, by our tests, and can be under half the real one."]}, "run_times": {"this_property": ["The learned potential PET-MAD, relaxations and nudged elastic bands for an interstitial's hops, unfinished (81 atoms): 62 s on 16 vCPUs (Intel Xeon)."]}}